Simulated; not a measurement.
{"formula": "Rb2LaThS4", "space_group": "P2/m", "property": "Bader charges", "method": {"name": "r²SCAN+rVV10, with Bader's analysis of the density", "program": "our DFT code", "known_error": "In our tests on over 100 crystals, our DFT code's and VASP's mean charges of an element differed by 0.01 e in the median, and by about 0.3 e at most, in perchlorates, where our DFT code's match a calculation with all the electrons."}, "notes": ["A Bader charge is not an oxidation state: in a salt it's usually smaller, and in an alloy it also counts how the atoms share the space.", "Our own script averages the atoms' charges, and gives any maximum of the density on a bond between two like atoms of a non-metal or metalloid to those atoms.", "Electrons between the atoms, as in an electride, count as an atom's unless the density has a maximum there.", "The values leave out spin–orbit coupling."], "values": {"mean_charges_e": {"Rb": 0.78, "La": 1.81, "Th": 2.22, "S": -1.39}, "mean_basin_volumes_Å3": {"Rb": 27.8, "La": 22.2, "Th": 22.4, "S": 33.4}}, "structure": {"cell": {"a": 7.286, "b": 4.202, "c": 8.011, "beta": 107.58}, "sites": [["Rb", "1a", 0, 0, 0], ["Rb", "1e", 0.5, 0.5, 0], ["La", "1f", 0, 0.5, 0.5], ["Th", "1g", 0.5, 0, 0.5], ["S", "2m", 0.245, 0, 0.7045], ["S", "2n", 0.2749, 0.5, 0.2975]], "relaxed_in": "r²SCAN+rVV10", "starting_structure": "a calculated one from the Alexandria database"}, "ground_state": {"method": "r²SCAN+rVV10", "program": "our DFT code", "energy_above_hull_meV_per_atom": 39, "magnetic_order": "none"}, "run_times": {"this_property": ["Our DFT code, r²SCAN+rVV10 single point with Bader charges (8 atoms, 384 k-points): 16 s on 16 vCPUs (Intel Xeon)."]}}